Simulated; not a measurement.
{"formula": "Ba2ScUO6", "space_group": "Fm-3m", "property": "altermagnetism and spin splitting", "method": {"name": "r²SCAN+U (U = 1 eV on uranium)", "program": "dft", "known_error": "Its classing of a given order agreed with a second analysis for all 137 antiferromagnets in our tests, so it is as sure as the calculated order and structure."}, "notes": ["These values belong to the calculated collinear order, which may well not be the real one, and another order would have others.", "In the calculated order, spins are opposed in half of the U–U pairs at 6.02 Å and in all at 8.51 Å. The real crystal's pattern can be another.", "The values leave out spin–orbit coupling.", "The remaining notes are on the crystal's structure and ground state.", "The moments on uranium are the spins alone, without the orbital moment, which opposes the spin and is usually as large or larger. The real moments on uranium, and their order, may be quite different, or they may vanish.", "In our tests on UO₂, CeO₂ and CeF₃, the gap in r²SCAN+U was about 1 to 3 eV too narrow (against the measured gaps in Chen and Kaltsoyannis, J. Phys. Chem. C 126, 11426, 2022; Lukens et al., Chemical Science, 2023; and Itoh et al., Journal of Luminescence, 2009).", "With spin–orbit coupling a gap in r²SCAN+U is usually too narrow, so it needn't be nearer the real one than the gap without.", "r²SCAN+U can choose the wrong magnetic order, or give one to a crystal that really has none."], "caution": "The crystal's structure or ground state is in some doubt; see the notes after the results.", "values": {"is_altermagnet": false, "largest_spin_moment_within_a_sphere_μB": 0.89}, "structure": {"cell": {"a": 8.514}, "sites": [["Ba", "8c", 0.25, 0.25, 0.25], ["Sc", "4a", 0, 0, 0], ["U", "4b", 0.5, 0.5, 0.5], ["O", "24e", 0.2478, 0, 0]], "relaxed_in": "r²SCAN+U (U = 1 eV on uranium)", "starting_structure": "a calculated one from the Materials Project"}, "ground_state": {"method": "r²SCAN+U", "program": "dft", "energy_above_hull_meV_per_atom": 0, "magnetic_order": "antiferromagnetic", "kind_of_order_is_decided_in_this_method": false}, "notes_on_the_results": {"notes": ["It isn't an altermagnet, since a translation takes one spin's atoms to the other's, which makes the two spins' bands the same at every k-point. None of the orders that were searched is one.", "The remaining notes are on the crystal's structure and ground state.", "One compound that might be among its lowest competing phases, Ba₁₇U₁₁O₄₂ (from the Materials Project, space group P-1, with 70 atoms in its primitive cell), went uncalculated, so the energy above the hull may be too low.", "The magnetic order is undecided, since the lowest states are too close to rank with confidence.", "The gap depends on the order: in r²SCAN+U and on the same k-points, another state, with a net moment of 1.0 μB per formula unit, has a gap that is 0.05 eV narrower."]}}